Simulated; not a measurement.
{"step": "N2H4* → 2 NH2*", "covered_by": "O*, 12 in the cell, or 10.7 a nm²", "face": "Mo(110)", "about": "Part of a network of reactions for the thermal atomic layer deposition of Mo on itself. The slab was cut from the crystal at rev-vdW-DF2's lattice (a = 3.149 Å), and is 6.7 Å thick, with its lowest 50% of atoms held. In rev-vdW-DF2's tests of this slab with Cl, CO and an adatom, a finer k-mesh than the energies' moved an energy of adsorption by up to 0.03 eV (1.5%), a wider cell (where the site was the same) by 0.02 eV (0.8%), and more held layers by 0.02 eV (0.9%), where the percentages are of those energies' mean size. ", "method": "Plane-wave PAW DFT in our DFT code. rev-vdW-DF2 made the structures and vibrations, from starts that learned potentials proposed, and r²SCAN+rVV10, optB88-vdW and RPBE are single points on those structures. optB88-vdW is close kin to rev-vdW-DF2, so their agreement shows little. RPBE has no dispersion, so it binds large fragments too weakly, to the slab and to each other. A star marks what is adsorbed. Energies are electronic, with no zero-point energy unless they say so. PET-MAD ran with D3 dispersion. The slab is Mo64, with its lowest 32 atoms held, in a cell of 1.12 nm² by 22.5 Å, with a dipole correction. Its k-mesh is 2×2 shifted for structures and 3×3 for energies, which are extrapolated from a Gaussian smearing of 0.2 eV. Each energy had a search for lower electronic states. rev-vdW-DF2's also tested for a magnet, and the other methods have spin only where it found one. In a bond or a structure the slab's atoms are marked (s) and the layer's (l), and z is from the slab's highest atom under the layer alone. Atoms count as bonded within 1.22 times the sum of their covalent radii plus 0.1 Å, and hollows of different stacking aren't told apart. Wavenumbers are with the slab held still, so by the reduced mass the stretch of a bond to one of its atoms is too low, by up to about half where that atom is much the lighter. The layer is held still too, so the stretch of a heavy atom's bond to one of its light atoms can be several times too low. The layer's copies are spectators, and whatever the equation names is added to them. Every structure has that same count, which stay whole on the slab but are arranged anew, and its energy is taken against the layer alone, as its own search arranged it, which needn't be the lowest way. What is added can squeeze the spectators into the rest of a small cell, which can cost more than on a wide face at this coverage. Only a metal atom that is added, bare or in a complex, may bond to spectators, and not if one of its ligands is their like. Any other bond to one counts as another species, and so as another step. Whether such a layer would form, or last at a process's temperature, isn't tested here. Each reactant and product is at its lowest found, in a cell of its own with the whole layer.", "the_layer_alone_in_rev-vdW-DF2": {"copies_by_their_bonds": {"O to 3 Mo": 11, "O to 4 Mo": 1}}, "search": "The learned potential PET-MAD began 18 scans and 40 guesses with the bonds half made, tried tops in 112 further arrangements of the spectators, and refined the lowest. DFT tried 3 of its lowest paths, and a lower one may exist. Moves between sites, of the spectators too, are taken to be faster than the step.", "known_errors": ["Against 15 barriers of small molecules on Ru, Rh, Ir and NiAl, derived from measurements (three are those of functionals that match molecular beams, one of them RPBE), the mean absolute error was 0.41 eV (46% of the mean size) in rev-vdW-DF2, 0.50 (55%) in r²SCAN+rVV10, 0.35 (39%) in optB88-vdW and 0.16 (18%) in RPBE. On average rev-vdW-DF2 put the 7 from the gas 0.56 eV (77%) too low, the 5 splittings on the surface 0.29 eV (31%) too low and the 3 recombinations 0.28 eV (22%) too high. In rev-vdW-DF2, 29 differences between them of over 0.2 eV (0.87 on average) were 58% off, and 86% had the right sign. So rev-vdW-DF2 missed our pass mark (0.2 eV and 25%, with differences under 50% off and 85% right in sign). RPBE met it. Trends between faces are barely tested. No measured case had a halogen, a precursor or a large ligand, or was on Mo or a silicide.", "That check is of clean faces. Among spectators only two values were checked, water's binding among O on Ru and CO's barrier to burning among O on Rh (with 0.44 of a layer, against the measured 0.5), and the mean absolute error was 0.18 eV (20% of the mean size) in rev-vdW-DF2, 0.33 (37%) in r²SCAN+rVV10, 0.18 (21%) in optB88-vdW and 0.27 (30%) in RPBE. These are too few for a pass.", "A lower arrangement may exist. A fragment that is no step's reactant has seldom had such a start.", "Of 161 random states and tops on covered faces, a search twice as long from another seed found one lower by over 0.1 eV for 29 (18%), by 1.12 eV at most, and only a higher one for 25. It found one for 1 of the 2 that had none.", "In 14 random cases with no spin in the narrower cells, VASP's r²SCAN+rVV10 gave the saddles' heights over their two ends within 0.008 eV of this program's on average (1.0% of their mean size), and 0.04 eV at worst."], "outcome": "The top is a saddle that was converged on DFT's forces, with a negative curvature along its mode. DFT relaxations from its two sides gave the structures before and after it. Those could stop at 0.05 eV/Å, so either may be a shelf and no true minimum.", "top_above_the_reactants_eV": {"covered": {"rev-vdW-DF2": 0.89, "r²SCAN+rVV10": 1.05, "optB88-vdW": 0.85, "RPBE": 0.89, "range": "0.20 eV, 22% of their mean size (0.20 eV without RPBE)"}, "clean": {"rev-vdW-DF2": 0.28, "r²SCAN+rVV10": 0.39, "optB88-vdW": 0.24, "RPBE": 0.27}}, "top_above_the_free_molecule_eV": {"covered": {"optB88-vdW": -1.11, "RPBE": -0.05, "signs": "agree"}, "clean": {"rev-vdW-DF2": -1.45, "r²SCAN+rVV10": -1.49, "optB88-vdW": -1.47, "RPBE": -0.64}}, "top_above_the_products_eV": {"covered": {"rev-vdW-DF2": 3.22, "r²SCAN+rVV10": 3.55, "optB88-vdW": 3.14, "RPBE": 3.1, "range": "0.45 eV, 14% of their mean size (0.41 eV without RPBE)"}, "clean": {"rev-vdW-DF2": 2.93, "r²SCAN+rVV10": 3.17, "optB88-vdW": 2.94, "RPBE": 2.84}}, "reaction_energy_eV": {"covered": {"rev-vdW-DF2": -2.33, "r²SCAN+rVV10": -2.5, "optB88-vdW": -2.28, "RPBE": -2.21, "range": "0.29 eV, 12% of their mean size (0.22 eV without RPBE)", "signs": "agree"}, "clean": {"rev-vdW-DF2": -2.65, "r²SCAN+rVV10": -2.78, "optB88-vdW": -2.7, "RPBE": -2.57}}, "rise_of_the_top_from_the_clean_face_eV": {"r²SCAN+rVV10": 0.42, "optB88-vdW": 0.36, "RPBE": 0.59, "signs": "agree"}, "rates": {"about": "By transition-state theory, at kT/h over the highest in free energy of the top and the two sides, with no tunnelling, diffusion or count of equivalent paths. Where two fragments meet, a constant is per site, and is to be multiplied by both coverages. The adsorbate's atoms vibrate harmonically on a rigid slab, with imaginary modes and those under 50 cm⁻¹ raised to that, which understates the entropy of what is loosely bound. They leave out the layer's own vibrations and the entropy of its arrangements.", "°C": [200, 300, 400], "forward": {"rev-vdW-DF2_zero_point_change_to_the_top_eV": -0.15, "rev-vdW-DF2_prefactor_over_the_top_at_300_°C_per_s": "1.2e+13", "log10_rate_constant_per_s": {"rev-vdW-DF2": [5.1, 6.5, 7.6], "r²SCAN+rVV10": [3.4, 5.2, 6.4], "optB88-vdW": [5.5, 6.9, 7.9], "RPBE": [5.1, 6.6, 7.6], "range": [2.1, 1.7, 1.5], "range_without_RPBE": [2.1, 1.7, 1.5]}}, "backward": {"rev-vdW-DF2_zero_point_change_to_the_top_eV": -0.06, "rev-vdW-DF2_prefactor_over_the_top_at_300_°C_per_s": "2.9e+13", "log10_rate_constant_per_s": {"rev-vdW-DF2": [-20.3, -14.3, -10.1], "r²SCAN+rVV10": [-23.7, -17.2, -12.6], "optB88-vdW": [-19.3, -13.6, -9.5], "RPBE": [-19.0, -13.2, -9.2], "range": [4.7, 4.0, 3.4], "range_without_RPBE": [4.4, 3.6, 3.1]}}, "from_the_gas": {"about": "Of an ideal gas that is trapped at every collision, and then either leaves or takes this step, on 15 sites a nm². It assumes a free way to where the path begins, which may be a ready hole in the layer, so the real chance may be orders of magnitude lower.", "collisions_per_site_and_s_at_10_Pa": [14000.0, 13000.0, 12000.0], "log10_chance_per_collision_if_the_way_in_is_free": {"rev-vdW-DF2": [0.0, 0.0, 0.0], "r²SCAN+rVV10": [0.0, 0.0, 0.0], "optB88-vdW": [0.0, 0.0, 0.0], "RPBE": [-3.5, -3.5, -3.5], "range": [3.5, 3.5, 3.5], "range_without_RPBE": [0.0, 0.0, 0.0]}}}, "in_rev-vdW-DF2": {"apart": {"N2H4*": "N to 1 Mo (×2)", "NH2*": "N to 2 Mo"}, "along_the_path": {"before": {"eV_against_the_top_on_the_structures_mesh": -0.59, "parting_N1–N4_Å": 1.47, "bonded": "N to 1 Mo (×2)"}, "top": {"eV_against_the_top_on_the_structures_mesh": 0.0, "parting_N1–N4_Å": 1.9, "bonded": "N to 1 Mo; N to 2 Mo"}, "after": {"eV_against_the_top_on_the_structures_mesh": -2.56, "parting_N1–N4_Å": 2.88, "bonded": "N to 2 Mo (×2)"}}, "at_the_top": {"bonds_to_the_slab_Å": {"N1–Mo(s)": [2.19], "N4–Mo(s)": [2.2, 2.63]}, "own_bonds_Å": {"N1–H2": 1.03, "N1–H3": 1.03, "N4–H5": 1.04, "N4–H6": 1.03}, "bader_charge_e": -0.14, "bader_charges_e": {"N1": -0.84, "H2": 0.38, "H3": 0.39, "N4": -0.89, "H5": 0.41, "H6": 0.41}, "work_function_eV": {"the_layer_alone": 5.94, "with_it": 4.99}, "wavenumbers_cm-1": "477i 148 186 203 356 383 544 559 750 804 872 953 1467 1490 3233 3279 3331 3389", "to_the_nearest_spectators_Å": ["H6–O(l) 2.18", "N4–O(l) 2.70", "N1–O(l) 2.81"], "structure_Å": "N1 0.00 0.00 2.04; H2 0.24 -0.80 2.65; H3 -0.60 0.64 2.58; N4 1.58 1.03 1.83; H5 1.60 1.77 2.55; H6 2.25 0.30 2.12; Mo(s) -0.75 -0.33 0.01; Mo(s) 1.17 2.03 -0.08; Mo(s) 1.96 -0.50 -0.28; O(l) 3.16 -1.37 1.06; O(l) 1.46 3.64 1.15; O(l) -1.54 -2.07 0.93"}}, "doubts": ["The barrier to getting through the layer from the gas has no estimate here, and may be what limits this step."], "run_times": ["a search for a fragment's layers with the learned potential PET-MAD (89 atoms): 1,288 s on 16 vCPUs (AMD EPYC).", "anneals by molecular dynamics, and relaxations with a learned potential, and not DFT (76 atoms): 125 s on one shared H100.", "relaxations with a learned potential, and not DFT (76 atoms): 2 s on one shared H100.", "rev-vdW-DF2 relaxation of a slab in our DFT code, 5 runs (76 atoms): 40 to 90 s each on 16 vCPUs (AMD EPYC).", "rev-vdW-DF2 single point on a slab in our DFT code, with a search for lower electronic states, 3 runs (76 to 82 atoms): 17 to 478 s each on 16 vCPUs (AMD EPYC).", "a search for a fragment's poses with the learned potential PET-MAD (70 atoms): 176 s on 16 vCPUs (AMD EPYC).", "a search for a step's saddles with the learned potential PET-MAD, 2 runs (70 to 82 atoms): 758 to 1,438 s each on 16 vCPUs (AMD EPYC, Intel Xeon).", "a search for a fragment's poses among spectators with the learned potential PET-MAD (82 atoms): 344 s on 16 vCPUs (Intel Xeon).", "rev-vdW-DF2 search for a saddle and its ends in our DFT code, with the learned potential PET-MAD choosing the steps (82 atoms): 1,490 s on 16 vCPUs (Intel Xeon).", "r²SCAN+rVV10 single point on a slab in our DFT code, with a search for lower electronic states, 2 runs (76 to 82 atoms): 117 to 433 s each on 16 vCPUs (AMD EPYC, Intel Xeon).", "optB88-vdW single point on a slab in our DFT code, with a search for lower electronic states, 2 runs (76 to 82 atoms): 35 to 66 s each on 16 vCPUs (AMD EPYC, Intel Xeon).", "RPBE single point on a slab in our DFT code, with a search for lower electronic states, 2 runs (76 to 82 atoms): 31 to 47 s each on 16 vCPUs (AMD EPYC).", "rev-vdW-DF2 force constants of an adsorbate by finite differences in our DFT code (82 atoms): 531 s on 16 vCPUs (AMD EPYC)."]}